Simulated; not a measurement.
{"formula": "BaFeIrAs2", "space_group": "I-4m2", "property": "plasma frequency and Fermi velocity", "method": {"name": "r²SCAN", "program": "The DFT code and BoltzTraP2 26.3.1", "known_error": "In our tests on 28 metals, its plasma frequencies missed the measured ones by 13% in the median and were mostly too high, most of all in the magnets Fe and FeSn, at 1.7 and 2.6 times the measured."}, "notes": ["BoltzTraP2 interpolated the bands from 170 irreducible k-points. The sums over the Fermi surface are at 300 K, without spin–orbit coupling, averaged over magnetic domains. The plasma frequency is Drude's, unscreened. All electrons are taken to have one mean free path λ, which isn't calculated. Correlations that make electrons heavier are left out.", "These are the figures of the magnetic order that is given, and can change much with that order.", "The remaining notes are on the crystal's structure and ground state.", "r²SCAN puts the magnetic metals Cr, Fe and Co too low in energy beside many of their compounds, so one that has been made can seem unstable, most of all where that element is among its competing phases.", "r²SCAN can give a metal moments that are too large, or that the real one lacks, and can choose the wrong order."], "structure": {"cell": {"a": 4.046, "c": 13.026}, "sites": [["Ba", "2a", 0, 0, 0], ["Fe", "2c", 0, 0.5, 0.25], ["Ir", "2d", 0, 0.5, 0.75], ["As", "4e", 0, 0, 0.3557]], "relaxed_in": "r²SCAN", "starting_structure": "a calculated one, made by putting other elements into a structure from the Materials Project or the Crystallography Open Database and relaxing it with the learned potential PET-OMat"}, "values": {"plasma_frequency_eV": 1.98, "rms_fermi_velocity_1e5_m_per_s": 2.28, "resistivity_times_mean_free_path_1e-16_ohm_m2": 31.7, "lowest_plasma_frequency_eV": 1.98, "highest_plasma_frequency_eV": 1.99, "resistivity_times_mean_free_path_along_best_axis_1e-16_ohm_m2": 31.3, "resistivity_times_mean_free_path_along_worst_axis_1e-16_ohm_m2": 32.0}, "ground_state": {"method": "r²SCAN", "program": "dft", "energy_above_hull_meV_per_atom": 62, "magnetic_order": "antiferromagnetic"}, "notes_on_the_results": {"notes": ["The plasma frequency is 1.98 eV in the ab plane and 1.99 along c, with a root mean square of 1.98. On their own k-mesh, these sums have 0.62 states per eV and atom at the Fermi level.", "The resistivity times λ is 32.0 × 10⁻¹⁶ Ω m² in the ab plane and 31.3 along c, with a harmonic mean of 31.7."]}, "run_times": {"this_property": ["r²SCAN single point with band energies, 3 runs (10 atoms, 420 k-points, spin-polarised): from 27 s (bands at 80 k-points) to 69 s (bands at 320 k-points) on 16 vCPUs (AMD EPYC), summing to 2.3 min.", "BoltzTraP2, band interpolation and Boltzmann transport, 2 runs (10 atoms): 3 s (8 bands, 80 irreducible k-points) and 3 s (10 bands, 170 irreducible k-points) on 4 vCPUs (AMD EPYC).", "Together these used 37 vCPU-minutes."]}}